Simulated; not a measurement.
{"formula": "Ba2InGa4Ge3", "space_group": "P-4m2", "property": "electric field gradients and quadrupole couplings", "method": {"name": "r²SCAN", "program": "dft", "known_error": "In our tests on 74 crystals, 83 quadrupole couplings of various elements lay typically 10% from the measured ones, and within 25% four times in five, though small ones can be far off."}, "notes": ["The gradients are for atoms at rest. Vzz is the tensor's principal value of largest size. A coupling is the size of eQVzz/h, for the isotope's tabulated quadrupole moment Q (Stone, IAEA, INDC(NDS)-0833, 2021). A site's number counts its element's sites in the structure's order.", "Spin–orbit coupling is left out, which can move the gradients at and beside In. In our tests it moved some heavy elements' by next to nothing, and Bi's in Bi₂Se₃ by over half."], "caution": "Some of these results are doubtful; see the notes after them.", "structure": {"cell": {"a": 4.837, "c": 10.205}, "sites": [["Ba", "2g", 0, 0.5, 0.2553], ["In", "1a", 0, 0, 0], ["Ga", "1c", 0.5, 0.5, 0.5], ["Ga", "1d", 0, 0, 0.5], ["Ga", "2g", 0, 0.5, 0.8691], ["Ge", "1b", 0.5, 0.5, 0], ["Ge", "2g", 0, 0.5, 0.616]], "relaxed_in": "r²SCAN", "starting_structure": "a calculated one from the Alexandria database"}, "values": {"sites": {"Ba": {"Vzz_1e21_V_per_m2": 1.06, "asymmetry": 0.34, "isotope": "137Ba", "quadrupole_coupling_size_MHz": 6.02, "highest_NQR_line_MHz": 3.07}, "In": {"Vzz_1e21_V_per_m2": -9.53, "asymmetry": 0.0, "isotope": "115In", "quadrupole_coupling_size_MHz": 178, "highest_NQR_line_MHz": 29.7}, "Ga1": {"Vzz_1e21_V_per_m2": -3.74, "asymmetry": 0.0, "Vzz_axis": "along c", "isotope": "69Ga", "quadrupole_coupling_size_MHz": 15.5, "highest_NQR_line_MHz": 7.74}, "Ga2": {"Vzz_1e21_V_per_m2": -3.51, "asymmetry": 0.0, "Vzz_axis": "along c", "isotope": "69Ga", "quadrupole_coupling_size_MHz": 14.5, "highest_NQR_line_MHz": 7.26}, "Ga3": {"Vzz_1e21_V_per_m2": 3.53, "asymmetry": 0.7, "Vzz_axis": "at right angles to c", "isotope": "69Ga", "quadrupole_coupling_size_MHz": 14.6, "highest_NQR_line_MHz": 7.89}, "Ge1": {"Vzz_1e21_V_per_m2": -11.7, "asymmetry": 0.0, "isotope": "73Ge", "quadrupole_coupling_size_MHz": 55.6, "highest_NQR_line_MHz": 9.27}, "Ge2": {"Vzz_1e21_V_per_m2": -1.47, "asymmetry": 0.24, "isotope": "73Ge", "quadrupole_coupling_size_MHz": 6.96, "highest_NQR_line_MHz": 1.15}}}, "ground_state": {"method": "r²SCAN", "program": "dft", "energy_above_hull_meV_per_atom": 83, "magnetic_order": "none"}, "notes_on_the_results": {"notes": ["By Löwdin's projections, Ga1's p orbital along the axis of Vzz holds 0.70 electrons, and the two across it 0.59 each on average; Ga2's p orbital along the axis of Vzz holds 0.70 electrons, and the two across it 0.59 each on average; Ga3's p orbital along the axis of Vzz holds 0.65 electrons, and the two across it 0.73 each on average. These counts move charge from anions to cations, so they compare only between sites with like neighbours, and to about 0.03 electron. In our tests an imbalance of under 0.2 electron followed the gradient poorly.", "At Ba, In, Ge1 and Ge2, a coarser mesh of k-points may change the gradient by up to a quarter, or by 0.04 × 10²¹ V/m² where it is small."]}, "run_times": {"this_property": ["r²SCAN single point with electric field gradients, 2 runs (10 atoms): 15 s (784 k-points) and 29 s (1,690 k-points) on 16 vCPUs (AMD EPYC).", "r²SCAN single point (10 atoms, 384 k-points): 44 s on 4 vCPUs (AMD EPYC).", "Together these used 15 vCPU-minutes."]}}